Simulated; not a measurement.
{"formula": "GdVO3", "space_group": "Pnma", "property": "a calculation that gave no result", "of": {"calculation": "a random alloy's supercell", "settings": {"element": "V", "by": "Al", "share": 0.25}}, "method": {"name": "a random alloy's supercell, for the crystal as relaxed in r²SCAN+U (U = 1 eV on V)", "program": "dft"}, "notes": ["The remaining notes are on the crystal's structure and ground state.", "In our tests on oxides, the gap in r²SCAN with a U missed measured ones by 0.5 eV on average, and was about as often too wide as too narrow.", "r²SCAN+U can choose the wrong magnetic order, or give one to a crystal that really has none."], "caution": "Some of these results are doubtful; see the notes after them.", "structure": {"cell": {"a": 5.701, "b": 7.59, "c": 5.331}, "sites": [["Gd", "4c", 0.0675, 0.25, 0.4822], ["V", "4a", 0, 0, 0], ["O", "4c", 0.4626, 0.25, 0.6054], ["O", "8d", 0.1918, 0.5531, 0.6988]], "relaxed_in": "r²SCAN+U (U = 1 eV on V)", "starting_structure": "a calculated one from the Materials Project"}, "ground_state": {"method": "r²SCAN+U", "program": "dft", "energy_above_hull_meV_per_atom": 0, "magnetic_order": "ferrimagnetic"}, "notes_on_the_results": {"notes": ["Those differ slightly, which adds to the error of any difference between the runs, and can by itself fail a check.", "It was stopped before it finished."]}, "run_times": {"this_calculation": ["The learned potential PET-OMat, first guess at the structure, which DFT may not use (20 atoms): 10 s on 4 vCPUs (AMD EPYC).", "r²SCAN single point, 10 runs (20 atoms, spin-polarised): from 17 s to 31 s (both of those: 54 k-points, light settings) on 4 vCPUs (Intel Xeon), summing to 3.8 min.", "r²SCAN single point, 11 runs (spin-polarised): from 7 s (40 atoms, 32 k-points, light settings) to 40 s (20 atoms, 200 k-points) on 16 vCPUs, summing to 3.0 min.", "r²SCAN relaxation, 2 runs (20 atoms, spin-polarised): 13 s (36 k-points, 6 steps) and 19 s (54 k-points, 5 steps) on 16 vCPUs (Intel Xeon).", "r²SCAN single point with band energies, 3 runs (20 atoms, 200 k-points, spin-polarised): from 26 s (bands at 22 k-points) to 41 s (bands at 81 k-points) on 16 vCPUs (Intel Xeon), summing to 1.8 min.", "The learned potential PET-OMat, relaxations of the shaken end members, with the choice of their supercell (80 atoms): 22 s on 4 vCPUs (AMD EPYC).", "icet and the learned potential PET-OMat, search for a special quasirandom structure, and its relaxation to start DFT from (80 atoms): 36 s on 4 vCPUs (AMD EPYC).", "r²SCAN+U relaxation, with its SCF unconverged (80 atoms, 3×3×3 k-mesh, spin-polarised): 55 min on 16 vCPUs (Intel Xeon).", "r²SCAN+U relaxation, unconverged, 2 runs (80 atoms, 3×3×3 k-mesh, spin-polarised, 6 steps): 33 to 45 min each on 16 vCPUs (AMD EPYC).", "r²SCAN+U relaxation, 2 runs (80 atoms, 3×3×3 k-mesh, spin-polarised): 13 min (5 steps) and 44 min (6 steps) on 16 vCPUs.", "r²SCAN+U relaxation, unconverged (80 atoms, 3×3×3 k-mesh, spin-polarised, 6 steps): 6.7 h on 32 vCPUs (Intel Xeon).", "r²SCAN+U single point (80 atoms, 48 k-points, spin-polarised): 26 min on 32 vCPUs (Intel Xeon).", "r²SCAN+U single point, with its SCF unconverged (80 atoms, 48 k-points, spin-polarised): 69 min on 32 vCPUs (Intel Xeon).", "r²SCAN+U single point, out of memory (80 atoms, 48 k-points, spin-polarised): 16 s on 32 vCPUs (Intel Xeon).", "r²SCAN+U single point (80 atoms, 48 k-points, spin-polarised): 1.8 h on 32 vCPUs (Intel Xeon).", "r²SCAN+U single point with band energies, with its SCF unconverged, 2 runs (80 atoms, 48 k-points, spin-polarised): 4.7 h (bands at 37 k-points) and 5.3 h (bands at 31 k-points) on 16 vCPUs (Intel Xeon).", "r²SCAN+U single point with band energies (80 atoms, 48 k-points, bands at 37 k-points, spin-polarised): 2.0 h on 32 vCPUs (Intel Xeon).", "Together these used 601 vCPU-hours."]}}